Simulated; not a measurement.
{"formula": "Ba3Ni4Ga2", "space_group": "C2/m", "property": "electric field gradients and quadrupole couplings", "method": {"name": "r²SCAN", "program": "our DFT code", "known_error": "In our tests on 74 crystals, 83 quadrupole couplings of various elements lay typically 10% from the measured ones, and within 25% four times in five, though small ones can be far off."}, "notes": ["The gradients are for atoms at rest. Vzz is the tensor's principal value of largest size. A coupling is the size of eQVzz/h, for the isotope's tabulated quadrupole moment Q (Stone, IAEA, INDC(NDS)-0833, 2021). A site's number counts its element's sites in the structure's order."], "caution": "Some of these results are doubtful; see the notes after them.", "values": {"sites": {"Ba1": {"Vzz_1e21_V_per_m2": -21.1, "asymmetry": 0.14, "isotope": "137Ba", "quadrupole_coupling_size_MHz": 121, "highest_NQR_line_MHz": 60.5}, "Ba2": {"Vzz_1e21_V_per_m2": -5.31, "asymmetry": 0.22, "isotope": "137Ba", "quadrupole_coupling_size_MHz": 30.3, "highest_NQR_line_MHz": 15.3}, "Ni1": {"Vzz_1e21_V_per_m2": 3.25, "asymmetry": 0.22, "isotope": "61Ni", "quadrupole_coupling_size_MHz": 12.7, "highest_NQR_line_MHz": 6.41}, "Ni2": {"Vzz_1e21_V_per_m2": 3.52, "asymmetry": 0.21, "isotope": "61Ni", "quadrupole_coupling_size_MHz": 13.8, "highest_NQR_line_MHz": 6.94}, "Ga": {"Vzz_1e21_V_per_m2": 9.92, "asymmetry": 0.3, "Vzz_axis": "at 83° to its shortest bond (to Ni)", "isotope": "69Ga", "quadrupole_coupling_size_MHz": 41.0, "highest_NQR_line_MHz": 20.8}}}, "structure": {"cell": {"a": 11.409, "b": 4.215, "c": 8.889, "beta": 100.45}, "sites": [["Ba", "2a", 0, 0, 0], ["Ba", "4i", 0.3843, 0, 0.611], ["Ni", "4i", 0.1158, 0, 0.684], ["Ni", "4i", 0.2536, 0, 0.9234], ["Ga", "4i", 0.3138, 0, 0.1997]], "relaxed_in": "r²SCAN", "starting_structure": "a calculated one from the Open Quantum Materials Database"}, "ground_state": {"method": "r²SCAN", "program": "our DFT code", "energy_above_hull_meV_per_atom": 69, "magnetic_order": "none"}, "notes_on_the_results": {"notes": ["By Löwdin's projections, Ga's p orbital along the axis of Vzz holds 0.78 electrons, and the two across it 0.89 each on average. These counts move charge from anions to cations, so they compare only between sites with like neighbours, and to about 0.03 electron. In our tests an imbalance of under 0.2 electron followed the gradient poorly.", "The gradient at Ni1 and Ni2 is less sure than the known error says. In our repeats of gradients over 0.3 × 10²¹ V/m² that passed our other checks, our DFT code's and VASP's sizes differed by over a quarter at 17 of 48 sites of Ni and 12 of 44 of Ir, against 4% of all others.", "At Ba1, Ba2, Ni1 and Ni2, a coarser mesh of k-points may change the gradient by up to a quarter, or by 0.04 × 10²¹ V/m² where it is small."]}, "run_times": {"this_property": ["Our DFT code, r²SCAN single point with electric field gradients, 2 runs (9 atoms): 26 s (960 k-points) and 49 s (1,920 k-points) on 16 vCPUs (AMD EPYC).", "Our DFT code, r²SCAN single point (9 atoms, 480 k-points): 19 s on 16 vCPUs (AMD EPYC).", "Together these used 25 vCPU-minutes."]}}